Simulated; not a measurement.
{"kind": "the pinning of a ferroelectric domain wall by a point defect", "material": "ZrO₂", "phase": "the polar orthorhombic phase (Pca2₁), with its long axis a, its polar and spacer layers of oxygen stacked along b, and its polar axis c. Its non-polar parent is taken as the cubic fluorite", "condition": "on its own relaxed lattice", "wall": "180° wall on (010), with the tetragonal pattern kept and the polar layers in register", "domains": "B is A under the operation (−a,b,−c) about a cation's site of the cubic fluorite. The tetragonal pattern is the oxygen columns' alternating shift along a.", "route": "As the wall moves, each oxygen stays within its own tetrahedron of cations.", "defect": "N in place of O, with a charge of −1", "site": "at (0.25, 0.25, 0.25) of the non-polar parent's cell. The oxygen's site has 4 cation neighbours in A and 4 in B", "method": "Plane-wave PAW DFT at 0 K, with no applied field and no zero-point energy, in our DFT code, whose builds are named with the runs below. The main method is r²SCAN+rVV10, on whose forces the structures were relaxed. The periodic cell has 264 sites and two walls, and is 56 Å long. Its vectors are held at the clean cell's, midway through a step. The defect repeats every 7.3 Å along the wall, one to 54 Å², and every energy is for that area. A uniform background balances its charge, with no correction. Its images make a charged sheet, whose field can attract a wall that is more polarisable than a domain. One wall was put at 4 places, 5.1 Å apart. At each, the defect began on its own site, wherever the switching had carried that, and its diffusion wasn't searched. Deep in a domain the defect lies 12.7 Å or more from either wall. Each time DFT relaxed it, the learned potential PET-MAD then relaxed 11 shaken copies, and DFT tried the lowest other forms that it found, and those from the wall's other places, if any. PET-MAD also relaxed up to 10 starts each time with one nearby oxygen moved by about 1 Å. DFT tried up to three low forms from those, and any like forms from the other places, short of a hop, which lowered none of the structures. A wall's stated distance leaves out any slide or lean of under a fifth of a step. At its lowest place, the host's moves and any empty site count from a clean cell whose wall lies only about there, which can shift them by 0.1 Å or more. A climbing elastic band joins each place to the next. It began on the clean wall's path, and on another too where PET-MAD found a lower one from other orders of the moving rows. The values in r²SCAN, PBEsol, LDA and HSE06 are single points on the main method's structures, stretched to each one's own lattice, which tend to agree better than separate relaxations would. At this wall the LDA can favour the form halfway through a step, where it usually has no point. So its barriers, which count from a band's ends, can lie far under its highest climbs, as they did by 21 to 69% in three alloys that are rich in Zr. Our DFT code's energies are on a shifted 2×2×1 k-mesh, at a cutoff of 540 eV (510 in HSE06). Its search for lower electronic states was on for each of those points, which were closed shells, without spin.", "numerical_checks": "For 55 cases in AlN, GaN and ZnO, a cell of 1.5 or 2 times the area, with longer columns, changed 54 bindings by 0.012 eV on average (7% of their mean size, and 0.15 eV at most, though some under 0.04 eV rose by half or more), and one by 0.22 eV, or 46% (GaN's N vacancy with a charge of +3, which took another form in the wider cell). But the barrier through the defect, less the clean wall's, fell in 46 of the 47 that have one, on average by about 100% of its mean size, and in nine enough to change its sign. For three defects in PbTiO₃, at 2.25 times the area, those two changes were 27% and 87%. For six at HfO₂'s Pbca wall, at twice the area, they were 7% and 104%, and for a charged vacancy the second changed sign. At another of HfO₂'s (010) walls three bindings fell by 8 to 38%, most for a charged vacancy that had held the wall partway through a step. So barriers, and such bindings, hold only for the cell that is named. Other walls of fluorites, and the niobates, hadn't been compared so. In 16 cases VASP's bindings on the same structures differed by 4% on average. Three times as many shaken copies changed none of 15 defects in AlN, HfO₂ and PbTiO₃ by over 1 meV, but shakes can miss a lower form altogether. Only fluorites can have had such starts, and the method says if they did. ", "series": ["The 180° wall on (010), with the tetragonal pattern kept and the polar layers in register, moving so that each oxygen stays within its own tetrahedron of cations, in ZrO₂, on its own relaxed lattice, with a defect at (0.25, 0.25, 0.25) of the non-polar parent's cell, in a supercell of 264 sites, changing the defect", "The 180° wall on (010), with the tetragonal pattern kept and the polar layers in register, moving so that each oxygen stays within its own tetrahedron of cations, with N in place of O, with a charge of −1, at (0.25, 0.25, 0.25) of the non-polar parent's cell, in a supercell of 264 sites, changing the crystal"], "lab_check": "No measured wall energy, barrier or binding energy was found for HfO₂ or ZrO₂, so these values are unchecked. Of the first twelve 180° walls calculated in Hf₀.₅Zr₀.₅O₂, the main method's lowest is the one that is locally Pbca, which is the one that has been imaged (PMC8814215). That is a weak test, since earlier calculations agree. A preprint's line scans find more La at two of HfO₂'s walls than in the domains (arXiv:2603.15041), and our mark, set beforehand, was that La paired with a vacancy binds by over 0.05 eV at more than half of the walls. It does so at four of the six that were calculated, one of them by only 0.07 eV, and the other two give no binding, since the vacancy hops. That too is weak, as it tests only a sign, and our rule for telling a hop was settled after those runs.", "frame": "The wall lies in the xy plane, with the domain A above it and B below, and a step moves it upwards, so that B grows. From the non-polar parent, A's cations are shifted against its anions towards +x, and B's towards −x, and at a 90° wall both towards +z as well. A row is a line of atoms along x.", "meanings": "The binding energy is how far the lowest of the wall's places lies below the defect deep in the domain that it prefers. It's about zero or negative for a defect that repels the wall. It's counted from the named site, and another may be far lower even in a domain. The highest climb is the largest rise from any place to a later one as the wall passes, where steps beyond those calculated are taken to have the clean barrier.", "binding_energy_eV": {"r²SCAN+rVV10": -0.002, "r²SCAN": -0.002, "PBEsol": -0.002, "LDA": -0.001, "HSE06": 0.0}, "energy_deep_in_B_less_that_deep_in_A_eV": {"r²SCAN+rVV10": 0.003, "r²SCAN": 0.002, "PBEsol": 0.002, "LDA": 0.002, "HSE06": 0.001}, "clean_wall's_barrier_eV": {"r²SCAN+rVV10": 0.096, "r²SCAN": 0.056, "PBEsol": 0.098, "LDA": 0.174, "HSE06": 0.041}, "barrier_of_the_step_through_the_defect_upwards_and_downwards_eV": {"r²SCAN+rVV10": [0.275, 0.276], "r²SCAN": [0.247, 0.246], "PBEsol": [0.284, 0.284], "LDA": [0.344, 0.345], "HSE06": [0.253, 0.252]}, "highest_climb_to_pass_the_defect_upwards_and_downwards_eV": {"r²SCAN+rVV10": [0.32, 0.318], "r²SCAN": [0.28, 0.279], "PBEsol": [0.326, 0.324], "LDA": [0.404, 0.402], "HSE06": [0.275, 0.275]}, "agreement": "Every method puts the defect's binding energy to the wall within 0.02 of zero. The methods agree on the sign of the barrier of the step through the defect, as the mean of its two directions, less the clean wall's, and span 20% of the largest value. The methods agree on the sign of the highest climb to pass the defect, in the harder direction, less the clean wall's barrier, and span 4% of the largest value.", "as_the_wall_passes": {"states": ["defect deep in A", "wall 7.7 Å below the defect", "top of band 1", "wall 3.7 Å below the defect", "top of band 2", "wall 2.5 Å above the defect", "top of band 3", "wall 7.5 Å above the defect", "defect deep in B"], "energies_eV": {"r²SCAN+rVV10": [0.0, 0.003, 0.135, 0.045, 0.32, 0.044, 0.135, 0.002, 0.003], "r²SCAN": [0.0, 0.004, 0.102, 0.034, 0.28, 0.034, 0.102, 0.002, 0.002], "PBEsol": [0.0, 0.002, 0.14, 0.042, 0.326, 0.042, 0.14, 0.002, 0.002], "LDA": [0.0, 0.001, 0.197, 0.061, 0.404, 0.06, 0.197, 0.002, 0.002], "HSE06": [0.0, 0.004, 0.091, 0.022, 0.275, 0.023, 0.09, 0.0, 0.001]}}, "in_r²SCAN+rVV10": {"clean_wall_energy_mJ_per_m2": 309, "single_domain": {"lattice_Å": {"a": 5.271, "b": 5.06, "c": 5.083}, "change_of_polarisation_as_the_wall_passes_by_Berry_phases_µC_per_cm2": 107.4}, "deep_in_A": {"N in place of O": {"distances_to_the_nearest_counter_ions_Å": [2.1, 2.11, 2.17, 2.18], "Bader_charge": -1.68}, "furthest_move_of_a_host_atom": "O, by 0.09 Å"}, "deep_in_B": {"N in place of O": {"distances_to_the_nearest_counter_ions_Å": [2.09, 2.11, 2.17, 2.18], "Bader_charge": -1.68}, "furthest_move_of_a_host_atom": "O, by 0.09 Å"}, "at_the_lowest_of_the_wall's_places": {"N in place of O": {"distances_to_the_nearest_counter_ions_Å": [2.1, 2.1, 2.18, 2.19], "Bader_charge": -1.68}, "furthest_move_of_a_host_atom": "O, by 0.14 Å"}}, "from_the_last_filled_level_to_the_first_empty_one_on_the_k-mesh_deep_in_A_deep_in_B_and_at_the_lowest_place_eV": {"about": "The charged sheet bends the bands across this cell, which can narrow these by 1 eV or more, and in a squat cell its images can widen them. So they're neither the crystal's gap nor a lone defect's level.", "r²SCAN+rVV10": [3.67, 3.66, 3.64], "HSE06": [4.61, 4.6, 4.58], "with_the_walls_and_no_defect": {"r²SCAN+rVV10": 4.56, "HSE06": 5.69}}, "structure_in_r²SCAN+rVV10": {"about": "The atoms within 3.9 Å of the defect at the lowest of the wall's places, in Å from it.", "atoms": ["N 0.000 0.000 0.000", "Zr -1.255 -1.377 -0.963", "Zr 1.240 -1.063 1.318", "Zr -1.263 1.208 1.305", "Zr 1.237 1.522 -0.966", "O 2.578 0.171 -0.001", "O -2.588 0.160 0.002", "O 0.434 0.615 2.500", "O -0.005 2.654 0.394", "O 0.004 -2.687 0.355", "O 0.567 -1.966 -2.030", "O 0.593 0.697 -2.751", "O -2.109 -0.459 2.453", "O -1.971 -0.558 -2.716", "O -1.974 2.075 -2.004", "O 2.536 -2.461 0.342", "O -2.545 -2.463 0.385", "O 0.525 -1.995 3.015", "O 2.538 2.808 0.385", "O -2.547 2.810 0.342", "O 3.002 -0.453 2.440"]}, "run_times": ["r²SCAN+rVV10 relaxation of the unit cell in our DFT code, with starts or steps proposed by the learned potential PET-MAD, and its Berry phases (12 atoms): 42 s on 8 vCPUs (AMD EPYC).", "r²SCAN+rVV10 relaxations and elastic bands of a clean wall in our DFT code, with starts or steps proposed by the learned potential PET-MAD and a rough term for long-range fields (132 atoms): 6,799 s on 16 vCPUs (Intel Xeon).", "r²SCAN+rVV10 single points in our DFT code, with a search for lower electronic states, 3 runs (132 to 264 atoms): 1,105 to 4,427 s each on 16 vCPUs (Intel Xeon, Intel Xeon 6975P-C).", "r²SCAN+rVV10 relaxations and elastic bands of the clean wall in the defect's cell, in our DFT code, with starts or steps proposed by the learned potential PET-MAD (264 atoms): 3,686 s on 32 vCPUs (Intel Xeon).", "r²SCAN+rVV10 relaxations of the defect with the wall at one place, in our DFT code, with starts or steps proposed by the learned potential PET-MAD, 6 runs (264 atoms): 493 to 1,324 s each on 16 vCPUs (AMD EPYC, Intel Xeon).", "r²SCAN+rVV10 relaxations in our DFT code, where the defect's forms at the wall's places differed, from each other's: 7 s on 16 vCPUs (AMD EPYC).", "a search by the learned potential PET-MAD for forms of the defect with one anion moved far, and r²SCAN+rVV10 relaxations in our DFT code of any low ones, 6 runs: 77 to 220 s each on 16 vCPUs (AMD EPYC, Intel Xeon).", "r²SCAN+rVV10 elastic bands of one step of the wall, in our DFT code, with starts or steps proposed by the learned potential PET-MAD, 3 runs (264 atoms): 3,335 to 4,113 s each on 16 vCPUs (Intel Xeon).", "r²SCAN relaxation of the unit cell in our DFT code, with starts or steps proposed by the learned potential PET-MAD, and its Berry phases (12 atoms): 49 s on 8 vCPUs (AMD EPYC).", "r²SCAN single points in our DFT code, with a search for lower electronic states, 2 runs (264 atoms): 2,445 to 4,263 s each on 16 vCPUs (Intel Xeon).", "PBEsol relaxation of the unit cell in our DFT code, with starts or steps proposed by the learned potential PET-MAD, and its Berry phases (12 atoms): 51 s on 8 vCPUs (AMD EPYC).", "PBEsol single points in our DFT code, with a search for lower electronic states, 2 runs (264 atoms): 599 to 609 s each on 16 vCPUs (Intel Xeon).", "LDA relaxation of the unit cell in our DFT code, with starts or steps proposed by the learned potential PET-MAD, and its Berry phases (12 atoms): 42 s on 8 vCPUs (AMD EPYC).", "LDA single points in our DFT code, with a search for lower electronic states, 2 runs (264 atoms): 465 to 1,219 s each on 16 vCPUs (AMD EPYC, Intel Xeon).", "HSE06 relaxation of the unit cell in our DFT code, with starts or steps proposed by the learned potential PET-MAD (12 atoms): 51 s on 8 vCPUs (AMD EPYC).", "HSE06 single points in our DFT code, with a search for lower electronic states (264 atoms): 11,315 s on 32 vCPUs (Intel Xeon).", "HSE06 single points in our DFT code, with a search for lower electronic states (264 atoms): 289 s on one H100."]}